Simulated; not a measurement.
{"formula": "RbK2LuV2O8", "space_group": "P-3m1", "property": "elastic stiffness", "method": {"name": "r²SCAN, from the stresses under strains of about 1% with the atoms relaxed, at 0 K", "program": "dft", "known_error": "In our tests of r²SCAN on semiconductors and insulators without moments, the bulk modulus was typically 6% from the measured one (167 crystals), and the shear modulus 4%, mostly too high (57)."}, "notes": ["The constants are the independent ones, in Voigt's notation, with x along a and y in the plane of a and b.", "The first three moduli are a polycrystal's, as Hill's means of Reuss's and Voigt's bounds, and they give the sound speeds and the Debye temperature. The hydrostatic bulk modulus is a single crystal's, in the limit of zero pressure. The minimum conductivity is Cahill's estimate of what vibrations alone would carry in the same solid fully disordered, at high temperature, and isn't the crystal's.", "An elastically stable crystal can still have unstable vibrations.", "The remaining notes are on the crystal's structure and ground state.", "In a chromate or an alkali metal's vanadate, the gap in r²SCAN can be too wide, as four were by 15 to 23% in our tests."], "structure": {"cell": {"a": 5.884, "c": 7.593}, "sites": [["Rb", "1a", 0, 0, 0], ["K", "2d", "1/3", "2/3", 0.311], ["Lu", "1b", 0, 0, 0.5], ["V", "2d", "1/3", "2/3", 0.7514], ["O", "2d", "1/3", "2/3", 0.9685], ["O", "6i", 0.174, 0.826, 0.6711]], "relaxed_in": "r²SCAN", "starting_structure": "a calculated one from the Materials Project"}, "values": {"bulk_modulus_GPa": 53.6, "shear_modulus_GPa": 33.0, "young_modulus_GPa": 82.2, "poisson_ratio": 0.24, "elastically_stable": true, "elastic_constants_GPa": {"C11": 127, "C12": 35.3, "C13": 22.3, "C33": 82.3, "C44": 23.0, "C14": -7.0}, "density_g_per_cm3": 4.15, "hydrostatic_bulk_modulus_GPa": 52.1, "bulk_modulus_bounds_GPa": [52.1, 55.1], "shear_modulus_bounds_GPa": [30.6, 35.5], "universal_anisotropy_index": 0.87, "bulk_over_shear_modulus": 1.62, "young_moduli_along_x_y_z_GPa": [111, 111, 76.2], "linear_compressibilities_along_x_y_z_per_TPa": [4.85, 4.85, 9.52], "longitudinal_sound_speed_km_per_s": 4.85, "transverse_sound_speed_km_per_s": 2.82, "mean_sound_speed_km_per_s": 3.13, "debye_temperature_K": 368, "minimum_lattice_thermal_conductivity_W_per_m_K": 0.91}, "ground_state": {"method": "r²SCAN", "program": "dft", "energy_above_hull_meV_per_atom": 0, "magnetic_order": "none"}, "run_times": {"this_property": ["r²SCAN relaxation in a fixed cell for the elastic constants, 5 runs (14 atoms, 100 k-points): from 7 s (2 steps) to 25 s (7 steps) on 16 vCPUs (Intel Xeon), summing to 95 s."]}}